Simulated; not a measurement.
{"formula": "SrFeNpO5", "space_group": "C2/c", "property": "relaxed structure and formation energy", "method": {"name": "r²SCAN+U (U = 2.5 eV on Fe)", "program": "dft", "known_error": "On oxides and halides with a U in our tests, it missed measured formation enthalpies by 0.03 eV per atom and volumes by 1% on average."}, "notes": ["A learned potential took the relaxation's first steps, and DFT finished it. No distortion of lower symmetry was looked for, except any that an order of spins or orbitals brings, so the crystal may be unstable against one.", "The values with spin–orbit coupling rest on a further run, with no atom moved and the spins started along c. All the others leave it out. With Pa to Cm we haven't tested the coupling's effect on the formation energy against measurement, and it can differ much between functionals and between programs.", "The hull is built from a list of measured and predicted phases of these elements, in the same method. Most of those were relaxed by a learned potential and then loosely by DFT, which in a few left the potential's cell as it was.", "The energies of the metals with a U, and of O₂, F₂ and Cl₂, each have a shift that is fitted to measured formation enthalpies.", "A label such as O1 counts that element's sites, in the structure's order.", "Our list of phases has no other structure of this formula, so none was compared.", "A partly filled 5f shell has several states in r²SCAN, and a calculation can end in one that is up to 0.1 eV per atom above the lowest, with another gap and another ranking of the magnetic orders.", "The moments on neptunium are the spins alone, without the orbital moment, which opposes the spin and is usually as large or larger. The real moments on neptunium, and their order, may be quite different, or they may vanish.", "Neptunium has no stable isotope, so this crystal is radioactive.", "With spin–orbit coupling a gap in r²SCAN+U is usually too narrow, so it needn't be nearer the real one than the gap without.", "r²SCAN+U can choose the wrong magnetic order, or give one to a crystal that really has none."], "caution": "Some of these results are doubtful; see the notes after them.", "structure": {"cell": {"a": 6.766, "b": 9.785, "c": 7.976, "beta": 112.91}, "sites": [["Sr", "4e", 0, 0.3242, 0.25], ["Fe", "4e", 0, 0.6834, 0.25], ["Np", "4a", 0, 0, 0], ["O", "4e", 0, 0.0713, 0.25], ["O", "8f", 0.0843, 0.1995, 0.5895], ["O", "8f", 0.1862, 0.459, 0.9165]], "relaxed_in": "r²SCAN+U (U = 2.5 eV on Fe)", "before_relaxation": {"source": "a calculated one from the Alexandria database", "space_group": "C2/c", "cell": {"a": 7.03, "b": 9.816, "c": 8.101, "beta": 114.68}, "sites": [["Sr", "4e", 0, 0.3224, 0.25], ["Fe", "4e", 0, 0.6873, 0.25], ["Np", "4a", 0, 0, 0], ["O", "4e", 0, 0.0673, 0.25], ["O", "8f", 0.085, 0.2015, 0.5864], ["O", "8f", 0.1936, 0.4591, 0.9096]]}}, "values": {"formation_energy_eV_per_atom": -2.848, "energy_above_hull_meV_per_atom": 101, "band_gap_eV": 0.73, "gap_is_direct": false, "least_direct_gap_eV": 1.08, "density_g_per_cm3": 6.29, "volume_Å3_per_atom": 15.2, "magnetic_order": "ferromagnetic", "kind_of_order_is_decided_in_this_method": true, "net_moment_μB_per_formula_unit": 5.0, "formation_energy_with_spin_orbit_eV_per_atom": -2.884, "band_gap_with_spin_orbit_eV": 0.6, "dimensions_of_bonding": 3, "is_polar": false, "nearest_neighbours_Å": {"Fe–O": 1.96, "Np–O": 2.0, "Sr–O": 2.47}, "neighbours": {"Sr": "7 O at 2.47 to 2.82 Å", "Fe": "4 O (2 at 1.96 and 2 at 2.00 Å) [FeO₄, with angles of 92, 104, 108 and 125°]", "Np": "6 O (2 at 2.00, 2 at 2.08 and 2 at 2.11 Å) [NpO₆ octahedron, angles 85 to 95°]", "O1": "2 Np at 2.11 Å (141° apart) and 1 Sr at 2.47 Å", "O2": "1 Fe at 1.96 Å, 1 Np at 2.08 Å and 2 Sr at 2.61 and 2.82 Å", "O3": "1 Fe at 2.00 Å, 1 Np at 2.00 Å and 1 Sr at 2.56 Å"}, "shortest_distances_of_other_pairs_Å": {"Sr–Fe": 3.51, "Sr–Np": 3.62, "Fe–Np": 3.66, "Np–Np": 3.99}, "lowest_mixture_of_other_formulas": [{"formula": "Sr5Np5O18", "space_group": "P-1", "share_of_atoms": 0.7, "formation_energy_eV_per_atom": -3.497, "structure_is_by_analogy": true}, {"formula": "Fe3O4", "space_group": "Imma", "share_of_atoms": 0.175, "formation_energy_eV_per_atom": -1.65, "structure_is_from": "the Materials Project"}, {"formula": "Fe2O3", "space_group": "R-3c", "share_of_atoms": 0.125, "formation_energy_eV_per_atom": -1.703, "structure_is_from": "the Materials Project"}], "energy_above_that_mixture_meV_per_atom": 101}, "notes_on_the_results": {"notes": ["Through its 7 O, Sr shares edges with 2 Sr, 1 Fe and 4 Np, and corners with 4 Fe. Through its 4 O, Fe shares an edge with 1 Sr, and corners with 4 Sr and 4 Np. Through its 6 O, Np shares edges with 4 Sr, and corners with 4 Fe and 2 Np (Np–O–Np 141°).", "The formation energy is relative to fcc Sr (ferromagnetic in r²SCAN, unlike the real metal; the moments lower that metal by about 8 meV per Sr atom), Fe's fitted energy, α-Np and O₂'s fitted energy.", "Occupations of the d shells' natural orbitals, out of 1 for each spin, with U = 2.5 eV on Fe: Fe, majority 1.00, 0.99 × 2, 0.98 × 2 and minority 0.94, 0.14, 0.08, 0.07, 0.05.", "The electrons with a U may settle in several states, and this is the lowest that a search found in this cell.", "The band gap runs from the top of the valence bands at a point near k = (0.29, 0, −0.43) in the minority spin to the bottom of the conduction bands at Γ in the other. The least direct gap within one spin lies at a point near k = (0.33, 0.41, −0.05). r²SCAN puts the filled 5f levels of neptunium too high and the empty ones too low, so the real gap may be much wider than r²SCAN's, as it was by 1.5 to 2 eV in our tests of three dioxides. Here k is in the reciprocal axes of the conventional cell."]}, "run_times": {"relaxation_and_ground_state": ["The learned potential PET-OMat, first guess at the structure, which DFT may not use (16 atoms): 13 s on 4 vCPUs (Intel Xeon).", "r²SCAN+U single point, 6 runs (16 atoms): from 23 s (24 k-points, spin-polarised, light settings) to 64 s (45 k-points, spin-polarised) on 4 vCPUs (Intel Xeon), summing to 4.2 min.", "r²SCAN+U single point, 27 runs (spin-polarised): from 12 s (16 atoms, 90 k-points, light settings) to 9.0 min (64 atoms, 48 k-points, light settings) on 16 vCPUs, summing to 43 min.", "r²SCAN+U search for the lowest filling of the orbitals, 2 runs (16 atoms, 12 k-points, spin-polarised, light settings): 26 s to 2.3 min each on 4 vCPUs (Intel Xeon).", "r²SCAN+U relaxation (16 atoms, 84 k-points, spin-polarised, 13 steps): 2.9 min on 16 vCPUs (AMD EPYC).", "r²SCAN+U single point with band energies, 4 runs (16 atoms, spin-polarised): from 21 s (48 k-points, bands at 19 k-points) to 45 s (192 k-points, bands at 197 k-points) on 16 vCPUs, summing to 2.1 min.", "r²SCAN+U+SOC single point with band energies, 2 runs (16 atoms, 48 k-points): 2.1 min (bands at 19 k-points) and 9.0 min (with a search for the band edges over many further k-points) on 16 vCPUs (Intel Xeon).", "Together these used 16 vCPU-hours."]}}